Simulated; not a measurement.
{"formula": "W7MoSe16", "space_group": "P-6m2", "property": "point defect", "of": {"defect": "interstitial H"}, "method": {"name": "r²SCAN+rVV10 supercell at one k-point, searched from several starting structures in PBEsol, corrected for its size, and set against HSE06's band edges", "program": "VASP 6.6.1, with our DFT code for the band edges and the permittivity, and pydefect 0.10.1 for the correction", "known_error": "This sort of defect wasn't checked systematically, but donors' levels deeper than 0.1 eV were 0.4 eV from measured ones on average, and anion vacancies' 0.6 eV; formation energies were 0.5 eV off for Schottky and Frenkel pairs, nearly all in halides, and a like calculation of neutral oxygen vacancies was 0.8 eV off."}, "notes": ["Charges from +1 to −1 were calculated, in a supercell of 72 atoms whose images lie 11.4 Å apart. There, at one mean-value k-point, away from Γ, VASP relaxed 13 defect structures with PBEsol, and then, with r²SCAN+rVV10, the best at each charge that the defect held. A relaxation stops, often at its first step in the second functional, once it is predicted to gain under 4 meV more in the first or 8 meV in the second, and that gain is counted. One that runs out of steps may have up to 50 meV left. The size correction (after Kumagai and Oba) uses a static permittivity of 6.4 to 14.8 by axis.", "H₂ is taken as no richer than at 1000 K and 1 bar, and all else is at 0 K."], "caution": "Some of these results are doubtful; see the notes after them.", "values": {"host_band_gap_eV": 1.48, "stable_charges": [1, 0, -1], "transition_levels": [{"charges": "+1/0", "above_valence_band_eV": 1.12, "below_conduction_band_eV": 0.36}, {"charges": "0/-1", "above_valence_band_eV": 1.37, "below_conduction_band_eV": 0.11}], "formation_energy_with_fermi_level_at_valence_band_top_eV": {"+1": 0.96, "0": 2.08, "-1": 3.45}, "formation_energy_with_fermi_level_in_mid_gap_eV": 1.7, "growth_for_these_energies": {"favours_the_defect": "most", "chemical_potentials_from_elements_at_0_K_eV": {"H": -0.71}, "in_equilibrium_with": ["H₂ gas at 1000 K and 1 bar"]}, "unpaired_electrons": {"+1": 0, "0": 1, "-1": 0}, "capture_of_a_carrier": {"charge_before": 0, "captures": "hole", "zero_phonon_line_eV": 1.12, "relaxation_energy_eV": 0.12, "mean_phonon_energy_meV": 25, "huang_rhys_factor": 4.7, "classical_barrier_to_nonradiative_capture_eV": 2.12, "emission_peak_if_radiative_eV": 1.0, "emission_width_at_300_K_eV": 0.19}}, "structure": {"cell": {"a": 6.602, "c": 13.143}, "sites": [["W", "1a", 0, 0, 0], ["W", "3j", 0.5, 0.5, 0], ["W", "3k", 0.8327, 0.1673, 0.5], ["Mo", "1d", "1/3", "2/3", 0.5], ["Se", "2g", 0, 0, 0.3737], ["Se", "2h", "1/3", "2/3", 0.1267], ["Se", "6n", 0.5001, 0.4999, 0.3734], ["Se", "6n", 0.8333, 0.1667, 0.1267]], "relaxed_in": "r²SCAN+rVV10", "starting_structure": "an ordered model of a disordered alloy, made by putting other elements into a structure from the Materials Project or the Crystallography Open Database and relaxing it with the learned potential PET-OMat"}, "ground_state": {"method": "r²SCAN+rVV10", "program": "our DFT code", "energy_above_hull_meV_per_atom": 0, "magnetic_order": "none"}, "notes_on_the_results": {"notes": ["Aligned by the mean electrostatic potential, HSE06's valence-band top lies 0.19 eV below r²SCAN+rVV10's, and its conduction-band bottom 0.20 eV above r²SCAN+rVV10's, whose gap is 1.09 eV with the supercell's settings. These values leave out spin–orbit coupling, which narrows the ground state's gap by 0.07 eV. Unless it is said below, a deep level stays put while those edges move, so its depth changes by that edge's shift.", "At a charge of +1, it has 3 W at 1.92 Å. At a charge of 0, with one unpaired electron and 44% of the atoms' spin on one W, it has 3 W at 1.95 to 1.99 Å. At a charge of −1, it has 3 Se at 2.18 to 2.26 Å.", "At a charge of 0 the defect can capture a hole from the valence-band top, which frees 1.12 eV. The atoms then move, by 2.0 amu^½ Å in mass-weighted distance, and give 0.12 eV to phonons, so the emission peaks at 1.00 eV. By the forces that set off that motion, the phonons' mean energy is 25 meV, and so the Huang–Rhys factor is 4.7. That makes the band 0.13 eV wide at half its height in the cold, and 0.19 eV at 300 K. The two states' parabolas cross 2.1 eV up, which is the classical barrier to capture without light. Any error in HSE06's gap passes into these energies. Stiff modes rule the phonons' mean energy, so the Huang–Rhys factor is a lower bound. In our tests in GaN, this method's emission peaks were 0.15 to 0.9 eV too low.", "The level (0/−1) lies inside r²SCAN's own conduction band, and would leave the gap if it moved with that edge to HSE06's. The level (0/−1) lies so near the conduction-band bottom that the charge −1 may not be stable. Only its likeliest places were calculated, so a lower one may have been missed. Only the nearest neighbours are listed, so longer bonds may be left out.", "The remaining notes are on the crystal's structure and ground state.", "At its size, the gap in r²SCAN+rVV10 is typically 20 to 40% too narrow, by our tests, and can be under half the real one."]}, "run_times": {"this_property": ["Our DFT code, r²SCAN single point, 2 runs (24 atoms): 18 s (32 k-points) and 41 s (108 k-points) on 4 vCPUs (AMD EPYC 9R45).", "Our DFT code, r²SCAN single point with band energies (24 atoms, 32 k-points, bands at 40 k-points): 27 s on 16 vCPUs (AMD EPYC).", "Our DFT code, r²SCAN single point with band energies, 3 runs (24 atoms): from 33 s (32 k-points, bands at 8 k-points) to 36 s (75 k-points, bands at 4 k-points) on 4 vCPUs (AMD EPYC), summing to 1.7 min.", "Our DFT code, HSE06 single point with band energies (24 atoms, 32 k-points, bands at 2 k-points): 2.4 min on 32 vCPUs (AMD EPYC).", "Our DFT code, r²SCAN DFPT Γ-point phonons, permittivity and Born charges with their ground state (24 atoms, 75 k-points, further k-points of its own for the field's response): 4.9 min on 16 vCPUs (AMD EPYC).", "pydefect, finite-size charge corrections, 18 runs: 2 to 4 s each on 4 vCPUs (AMD EPYC), summing to 45 s.", "Its runs, timed or not, include those on the perfect crystal, and any on an element, but not those behind its hull of competing phases."]}}